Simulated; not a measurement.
{"formula": "La2NiPd3Al4", "space_group": "P-4m2", "property": "orbital make-up of the electronic states", "method": {"name": "r²SCAN, with Löwdin's projections of the states", "program": "our DFT code", "known_error": "In our tests on 61 crystals, our DFT code and VASP agreed within 0.05 eV on a centre and 1 point on a share nine times in ten, but another choice of orbitals often changes a share by 10 to 60% of itself, and typically moves a centre by 0.1 eV, or by 0.3 for an early metal's d and 0.7 for a metal's p."}, "notes": ["Our DFT code projects the states on free atoms' orbitals, made orthogonal by Löwdin's method, and our own script averages over energy, so counts and shares are approximate.", "A shell's centre is the mean energy of the middle 80% of its filled states, over all its element's atoms, and its marks are the means around their 10% and 90% points. Its count includes its share of the bonds, so a formally empty shell has one too.", "Energies are from the Fermi level, and states are counted down to −12 eV, or −17 for La 5d and Al 3p. A shell may have gaps between its marks, so its centre is a mean and needn't be a level. Weight in a distant band can pull a mark far out, and the centre too.", "Densities of states are of both spins, and are converged to about 5%, except beside narrow peaks and in dips. Those at the Fermi level are averaged over about 0.1 eV, so beside a steep edge they take in its tail.", "The rest of the states lies in shells that aren't named, such as most elements' outer s, or in no orbital, as between the atoms. Most metals' empty p shells aren't projected on, so their neighbours' counts and shares take in part of that weight.", "The d shell of La is wide enough to take in part of the neighbours' states, so its weight in the filled states and at the Fermi level can be too high.", "The f shell of La is empty in the free atom, so its count is mixed in from other states, and its weight in the filled states and at the Fermi level depends much on the projection."], "structure": {"cell": {"a": 4.394, "c": 9.984}, "sites": [["La", "2g", 0, 0.5, 0.2418], ["Ni", "1a", 0, 0, 0], ["Pd", "1b", 0.5, 0.5, 0], ["Pd", "2g", 0, 0.5, 0.632], ["Al", "1c", 0.5, 0.5, 0.5], ["Al", "1d", 0, 0, 0.5], ["Al", "2g", 0, 0.5, 0.886]], "relaxed_in": "r²SCAN", "starting_structure": "a calculated one from the Alexandria database"}, "values": {"filled_shells": {"La 5d": {"electrons_per_atom": 2.1, "centre_eV": -2.38, "lower_mark_eV": -5.9, "upper_mark_eV": -0.2}, "La 4f": {"electrons_per_atom": 0.2, "centre_eV": -1.89, "lower_mark_eV": -4.6, "upper_mark_eV": -0.2}, "Ni 3d": {"electrons_per_atom": 8.9, "centre_eV": -1.78, "lower_mark_eV": -2.6, "upper_mark_eV": -0.9}, "Pd 4d": {"electrons_per_atom": 9.3, "centre_eV": -3.75, "lower_mark_eV": -4.9, "upper_mark_eV": -2.5}, "Al 3p": {"electrons_per_atom": 2.1, "centre_eV": -2.64, "lower_mark_eV": -5.6, "upper_mark_eV": -0.3}}, "states_at_the_fermi_level_per_eV_per_atom": 0.71, "mean_states_per_eV_per_atom_in_ranges_from_the_fermi_level": {"−1.5 to 0 eV": 0.56, "−0.3 to 0 eV": 0.69, "0 to 0.3 eV": 0.73, "0 to 1.5 eV": 0.53}, "shares_at_the_fermi_level_percent": {"Al 3p": 40, "La 5d": 29, "Ni 3d": 10, "Pd 4d": 8, "La 4f": 2, "the rest": 10}, "states_at_the_fermi_level_per_eV_per_atom_of_its_element": {"La 5d": 1.03, "La 4f": 0.085, "Ni 3d": 0.68, "Pd 4d": 0.2, "Al 3p": 0.71}}, "ground_state": {"method": "r²SCAN", "program": "our DFT code", "energy_above_hull_meV_per_atom": 50, "magnetic_order": "none"}, "notes_on_the_results": {"notes": ["Within 1.5 eV of the Fermi level the density of states, per eV and atom and averaged over about 0.1 eV, is highest (0.75) at +0.15 eV. Within 1.5 eV of the Fermi level it is lowest (0.34) at +1.35 eV."]}, "run_times": {"this_property": ["Our DFT code, r²SCAN single point with density of states (10 atoms, 256 k-points, 1,575-point k-mesh for the density of states): 27 s on 16 vCPUs (AMD EPYC)."]}}